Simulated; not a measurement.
{"formula": "VSeCl", "space_group": "C2/m", "property": "relaxed structure and formation energy", "method": {"name": "r²SCAN+rVV10", "program": "dft", "known_error": "On layered crystals in our tests, it missed measured formation enthalpies by 0.08 eV per atom and volumes by 1.9% on average. Its competing phases and elements may have used any of our builds. Put on one zero, their energies agreed within 0.13 meV per atom in nine of ten, but about one magnetic run in fifty ended in another state."}, "notes": ["A learned potential took the relaxation's first steps, and DFT finished it. No distortion of lower symmetry was looked for, except any that an order of spins or orbitals brings, so the crystal may be unstable against one.", "The hull is built from a list of measured and predicted phases of these elements, in the same method. Most of those were relaxed by a learned potential and then loosely by DFT, which in a few left the potential's cell as it was.", "In our tests the cohesive energies of 22 transition metals missed by 0.4 eV per atom on average, and a compound carries its elements' errors in proportion.", "The formation energy is relative to bcc V, trigonal Se and Cl₂ molecules.", "Our list of phases has no other structure of this formula, so none was compared.", "Without a U, the gap in r²SCAN+rVV10 of a compound with moments on an open d shell can be several times too narrow.", "r²SCAN+rVV10 can choose the wrong magnetic order, or give one to a crystal that really has none."], "structure": {"cell": {"a": 13.131, "b": 3.564, "c": 5.971, "beta": 112.65}, "sites": [["V", "4i", 0.2475, 0, 0.2841], ["Se", "4i", 0.3819, 0, 0.6956], ["Cl", "4i", 0.1465, 0, 0.828]], "relaxed_in": "r²SCAN+rVV10", "before_relaxation": {"source": "a calculated one from the Open Quantum Materials Database", "space_group": "C2/m", "cell": {"a": 13.67, "b": 3.57, "c": 6.015, "beta": 103.17}, "sites": [["V", "4i", 0.2479, 0, 0.2855], ["Se", "4i", 0.3696, 0, 0.6471], ["Cl", "4i", 0.1554, 0, 0.8676]]}}, "values": {"formation_energy_eV_per_atom": -1.328, "energy_above_hull_meV_per_atom": 0, "cohesive_energy_eV_per_atom": 4.31, "band_gap_eV": 0.7, "gap_is_direct": false, "least_direct_gap_eV": 0.71, "density_g_per_cm3": 4.26, "volume_Å3_per_atom": 21.49, "magnetic_order": "ferromagnetic", "kind_of_order_is_decided_in_this_method": true, "net_moment_μB_per_formula_unit": 2.0, "dimensions_of_bonding": 2, "is_polar": false, "nearest_neighbours_Å": {"V–Se": 2.41, "V–Cl": 2.51}, "neighbours": {"V": "3 Se (1 at 2.41 and 2 at 2.50 Å), 3 Cl (2 at 2.51 and 1 at 2.53 Å) and 2 V at 3.11 Å [VSe₃Cl₃ octahedron, angles 80 to 101°]", "Se": "3 V (1 at 2.41 and 2 at 2.50 Å)", "Cl": "3 V (2 at 2.51 and 1 at 2.53 Å)"}, "lowest_mixture_of_other_formulas": [{"formula": "V5Se8", "space_group": "C2/m", "share_of_atoms": 0.542, "formation_energy_eV_per_atom": -0.987, "structure_is_from": "the Materials Project"}, {"formula": "V3Cl8", "space_group": "P-3m1", "share_of_atoms": 0.458, "formation_energy_eV_per_atom": -1.723, "structure_is_by_analogy": true}], "energy_above_that_mixture_meV_per_atom": -4}, "notes_on_the_results": {"notes": ["Through its 3 Se and 3 Cl, V shares edges with 6 V.", "The strongest bonds, judged by their lengths, form layers, and the shortest contact between those is Se–Cl at 3.71 Å.", "The band gap is indirect, from a point near k = (1, 0.18, 0) to the zone-boundary point k = (1, 0, 0). Both edges of the gap belong to the majority spin. The least direct gap within one spin lies at the zone-boundary point k = (1, 0, 0). Here k is in the reciprocal axes of the conventional cell."]}, "run_times": {"relaxation_and_ground_state": ["The learned potential PET-OMat, first guess at the structure, which DFT may not use (6 atoms): 10 s on 4 vCPUs (Intel Xeon).", "r²SCAN+rVV10 single point, 13 runs: from 11 s (6 atoms, 96 k-points, light settings) to 33 s (12 atoms, 48 k-points, spin-polarised, light settings) on 4 vCPUs (Intel Xeon), summing to 4.2 min.", "r²SCAN+rVV10 single point, 12 runs (spin-polarised): from 3 s (12 atoms, 48 k-points, light settings) to 12 s (12 atoms, 120 k-points, light settings) on 16 vCPUs, summing to 96 s.", "r²SCAN+rVV10 relaxation, 5 runs (spin-polarised): from 13 s (6 atoms, 160 k-points, 2 steps) to 77 s (6 atoms, 135 k-points, 14 steps) on 16 vCPUs (Intel Xeon), summing to 2.4 min.", "r²SCAN+rVV10 single point with band energies, 3 runs (6 atoms, 392 k-points, spin-polarised): from 22 s (bands at 21 k-points) to 34 s (bands at 15 k-points) on 16 vCPUs (Intel Xeon), summing to 81 s.", "Together these used 1.7 vCPU-hours."]}}